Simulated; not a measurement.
{"material": "amorphous SiO₂/largely crystalline HfO₂ with an oxide layer of 50% Ba and 50% Po", "family": "dipole layers between amorphous silica and largely crystalline hafnia", "design": {"dopant": "Ba", "codopant": "Po", "share": 50}, "added_cations_1e14_per_cm2": {"Ba": 3.63, "Po": 3.63}, "method": "Learned potentials made this structure. NEP89 quenched the two films, and PET-MAD relaxed them, and then, with every mass set to 25 u, melted the middle of the stack at 5000 K, held it at 3200 K for 4.5 ps, cooled it to 1400 K in 9 ps and then to 100 K, and relaxed it. r²SCAN at 500 eV (PAW, Γ point, dipole correction) then relaxed it for up to 12 steps, towards 0.12 eV/Å. Atoms tagged 0 stayed where the potentials put them, and those tagged 2 moved as one body. The undoped stacks' and crystalline oxides' values were calculated beforehand in the DFT code, with the same PAW files. A threshold shift is the vacuum step of a blank, which is the same stack with a layer of HfO₂, less this stack's.", "check_against_measurements": "This method missed its check: for six elements, differences between mean shifts were 0.32 V off, where 0.25 was allowed and predicting no change gives 0.44. That supports a large change's direction, and not its size. The other quantities are unchecked. No measured shift was compared for Ba. No measured shift was compared for Po.", "limits": "There is no silicon channel, gate metal or fixed charge, and the layer was put at the interface by hand. The potentials have no explicit long-range electrostatics. PET-MAD's energies favour large dipoles more than r²SCAN's do, so it probably exaggerates differences between layers. The slab's free faces can set its gap. The melt's height is fixed by an assumed volume for each oxide, which the added thickness mostly repeats.", "note": "This is one small glass. Its step scatters from glass to glass by 0.6 to 1.2 V, depending on the layer, so only the mean of many is a prediction. A state's shares are as the DFT code divides it among the atoms, and another division would give other shares.", "zero_of_the_shifts": "The blank only adds HfO₂ to HfO₂, which should shift nothing, yet its vacuum step lies 0.26 ± 0.05 V from that of the stack with no layer, for an unknown cause. So the zero of these shifts is unsure by about that much, and those from the blank were mostly more negative than the measured ones.", "threshold_shift_of_all_cells_V": {"mean": -1.152, "standard_error": 0.073, "cells": 127, "mean_from_the_stack_with_no_layer": -0.888}, "r2SCAN": {"vacuum_step_hafnia_less_silica_eV": -0.35, "slab_gap_eV": 2.126, "highest_filled_state_shares": {"Si": 0.0, "O": 0.94, "Hf": 0.05, "Ba": 0.0, "Po": 0.0}, "lowest_empty_state_shares": {"Si": 0.03, "O": 0.47, "Hf": 0.02, "Ba": 0.01, "Po": 0.48}, "threshold_shift_V": -1.955, "largest_force_left_eV_per_angstrom": 0.119, "dopants": {"Ba": {"effective_coordination_number": 6.35, "oxygen_bond_angstrom": 2.774, "share_of_its_oxygens_on_Si": 0.71, "share_of_its_oxygens_on_Hf": 0.39}, "Po": {"effective_coordination_number": 4.07, "oxygen_bond_angstrom": 2.141, "share_of_its_oxygens_on_Si": 0.61, "share_of_its_oxygens_on_Hf": 0.28}}, "Si_O_Si_bridges": 39, "oxygens_on_one_Si": 18, "O_O_bonds": 0}, "structure_from_the_learned_potentials": {"cell_angstrom": [10.5, 10.5, 30.0], "elements": "Si O Si Si Si O O Si O O Si O O O O O Si O Si O O O O Si O Si Si O O O O Si O O O Si Si Si O O O Si Si Si Si O Si O O O O O O Si O O Si O O O O O O O O O Si O O Si O O Hf Hf O O O O Hf O Hf O O O O O O O Hf O O O O Hf Hf O O O Hf Hf O O Hf Hf O O O Hf O O O O O O O Hf Hf O Hf O O O O O O O O Hf O Hf O Hf Hf O O Hf O Hf O Hf O Hf Hf O O Ba Po O O Ba O Po Ba O O O Po O Ba Po O O O O", "tags": "00010100000110000111010101100011010000111011011010101100001101001110101121222121112211121121222212212221221122112221221111221112121121122122111111111111111111111111", "positions_angstrom": [[4.517, 4.554, 6.354], [3.075, 4.313, 7.047], [4.161, 9.939, 6.371], [10.229, 4.48, 15.803], [8.043, 7.101, 6.436], [5.748, 1.626, 12.512], [4.951, 3.144, 5.697], [3.866, 0.668, 8.852], [1.1, 3.578, 8.714], [8.564, 9.489, 8.802], [5.426, 1.963, 6.714], [0.183, 6.361, 11.4], [4.976, 3.308, 14.583], [9.339, 2.092, 8.442], [1.422, 2.11, 6.606], [8.844, 5.83, 5.84], [1.598, 0.598, 7.187], [0.329, 7.581, 16.992], [4.631, 2.09, 11.383], [0.433, 8.803, 12.716], [9.036, 8.365, 6.498], [3.799, 5.479, 11.523], [6.899, 2.22, 7.28], [10.374, 1.604, 15.018], [2.257, 0.732, 8.666], [3.235, 6.75, 12.387], [9.093, 9.07, 10.296], [7.51, 6.721, 7.934], [4.508, 1.939, 8.068], [8.569, 0.456, 6.545], [2.48, 7.791, 11.361], [0.833, 7.857, 11.426], [5.689, 4.797, 7.46], [4.327, 0.815, 10.403], [2.621, 10.382, 6.151], [6.006, 6.187, 8.233], [9.541, 4.578, 6.555], [8.461, 1.982, 7.061], [4.541, 7.319, 13.205], [5.731, 5.944, 9.789], [0.16, 8.614, 10.14], [9.264, 9.726, 7.335], [5.268, 4.97, 11.02], [1.81, 1.002, 17.257], [1.624, 3.633, 7.161], [10.446, 0.806, 13.578], [4.633, 1.953, 13.801], [5.227, 0.574, 5.899], [6.477, 5.071, 12.062], [0.638, 4.596, 6.296], [1.295, 1.587, 15.798], [5.017, 7.252, 7.512], [0.954, 10.163, 17.499], [4.987, 7.033, 14.805], [9.304, 4.631, 8.189], [4.519, 5.859, 5.363], [5.155, 7.275, 5.886], [0.322, 10.137, 7.38], [8.911, 5.215, 13.055], [4.194, 0.512, 14.379], [6.736, 7.377, 5.502], [9.15, 0.989, 15.833], [4.384, 8.617, 5.464], [4.37, 9.854, 8.01], [8.136, 7.931, 10.959], [9.772, 3.713, 10.632], [9.75, 9.933, 12.965], [8.979, 3.137, 6.039], [5.005, 3.417, 10.548], [10.008, 3.449, 9.074], [3.488, 2.358, 12.541], [9.097, 10.268, 11.45], [3.708, 2.863, 23.117], [0.12, 3.976, 19.149], [8.952, 1.452, 22.632], [3.711, 1.49, 24.591], [1.961, 3.981, 22.815], [5.042, 10.118, 19.709], [0.21, 2.866, 23.112], [5.957, 2.34, 18.719], [5.542, 1.405, 20.426], [3.437, 0.956, 17.108], [5.457, 1.452, 22.631], [3.706, 6.75, 24.562], [0.276, 2.623, 20.933], [7.221, 7.896, 20.983], [5.47, 7.626, 18.96], [1.964, 9.237, 22.803], [5.381, 6.251, 20.521], [10.44, 3.755, 17.172], [7.209, 4.311, 24.636], [3.82, 6.347, 15.709], [3.706, 4.308, 24.637], [0.212, 8.121, 23.083], [5.457, 5.459, 24.201], [8.957, 3.978, 22.82], [8.896, 2.631, 19.038], [3.715, 9.547, 24.621], [8.962, 0.196, 24.209], [0.437, 8.886, 18.993], [5.457, 3.978, 22.825], [0.211, 4.311, 24.63], [7.212, 8.117, 23.087], [2.056, 6.146, 20.514], [0.208, 6.75, 24.555], [5.454, 6.706, 22.609], [3.669, 2.122, 20.804], [8.974, 6.627, 20.465], [5.466, 9.235, 22.806], [1.961, 6.71, 22.605], [1.911, 4.786, 18.973], [6.262, 1.083, 15.591], [7.206, 1.493, 24.593], [0.213, 9.548, 24.621], [0.211, 1.492, 24.582], [8.995, 1.385, 20.569], [3.713, 8.118, 23.085], [7.206, 6.751, 24.564], [7.277, 4.045, 19.309], [3.744, 7.748, 20.947], [0.129, 5.358, 20.733], [7.163, 2.698, 21.011], [8.953, 6.707, 22.606], [7.216, 9.548, 24.627], [8.914, 5.265, 18.891], [8.846, 5.322, 15.602], [10.4, 0.116, 20.088], [1.96, 5.459, 24.194], [0.136, 7.923, 20.895], [7.206, 2.864, 23.118], [3.758, 5.186, 20.867], [6.904, 9.035, 19.301], [8.959, 5.458, 24.196], [1.064, 5.349, 15.454], [7.216, 3.52, 16.609], [5.464, 0.196, 24.21], [1.965, 1.454, 22.63], [4.8, 10.172, 16.192], [8.961, 9.236, 22.804], [1.964, 0.196, 24.207], [7.414, 0.227, 20.251], [1.843, 1.267, 20.446], [3.684, 8.699, 19.075], [3.553, 8.785, 17.037], [8.852, 8.254, 18.899], [1.142, 4.047, 12.563], [8.605, 5.686, 11.182], [5.55, 8.515, 15.129], [8.599, 9.33, 13.884], [8.343, 7.93, 16.082], [1.992, 7.518, 19.004], [1.816, 7.284, 15.622], [3.884, 3.828, 17.486], [5.634, 5.014, 18.875], [1.575, 2.035, 18.549], [2.287, 9.976, 19.809], [7.228, 4.284, 14.601], [2.132, 6.302, 13.429], [6.375, 9.477, 12.68], [7.519, 1.472, 17.077], [6.56, 9.752, 17.396], [7.265, 5.367, 20.842], [10.143, 3.216, 14.663], [6.345, 6.108, 14.954]]}, "structure_after_r2SCAN": {"cell_angstrom": [10.5, 10.5, 30.0], "elements": "Si O Si Si Si O O Si O O Si O O O O O Si O Si O O O O Si O Si Si O O O O Si O O O Si Si Si O O O Si Si Si Si O Si O O O O O O Si O O Si O O O O O O O O O Si O O Si O O Hf Hf O O O O Hf O Hf O O O O O O O Hf O O O O Hf Hf O O O Hf Hf O O Hf Hf O O O Hf O O O O O O O Hf Hf O Hf O O O O O O O O Hf O Hf O Hf Hf O O Hf O Hf O Hf O Hf Hf O O Ba Po O O Ba O Po Ba O O O Po O Ba Po O O O O", "tags": "00010100000110000111010101100011010000111011011010101100001101001110101121222121112211121121222212212221221122112221221111221112121121122122111111111111111111111111", "positions_angstrom": [[4.517, 4.554, 6.354], [3.075, 4.313, 7.047], [4.161, 9.939, 6.371], [10.26, 4.371, 15.676], [8.043, 7.101, 6.436], [5.805, 1.561, 12.476], [4.951, 3.144, 5.697], [3.866, 0.668, 8.852], [1.1, 3.578, 8.714], [8.564, 9.489, 8.802], [5.426, 1.963, 6.714], [0.246, 6.289, 11.224], [5.03, 3.172, 14.58], [9.339, 2.092, 8.442], [1.422, 2.11, 6.606], [8.844, 5.83, 5.84], [1.598, 0.598, 7.187], [0.309, 7.434, 16.834], [4.679, 2.045, 11.368], [0.509, 8.713, 12.6], [9.036, 8.365, 6.498], [3.812, 5.382, 11.45], [6.899, 2.22, 7.28], [10.416, 1.525, 14.909], [2.257, 0.732, 8.666], [3.267, 6.701, 12.257], [9.134, 9.017, 10.262], [7.51, 6.721, 7.934], [4.508, 1.939, 8.068], [8.569, 0.456, 6.545], [2.548, 7.727, 11.188], [0.899, 7.782, 11.301], [5.689, 4.797, 7.46], [4.34, 0.774, 10.392], [2.621, 10.382, 6.151], [6.006, 6.187, 8.233], [9.541, 4.578, 6.555], [8.461, 1.982, 7.061], [4.588, 7.218, 13.083], [5.743, 5.928, 9.782], [0.191, 8.561, 10.039], [9.264, 9.726, 7.335], [5.304, 4.899, 10.985], [1.805, 0.82, 17.121], [1.624, 3.633, 7.161], [10.523, 0.703, 13.487], [4.686, 1.826, 13.783], [5.227, 0.574, 5.899], [6.519, 4.973, 12.012], [0.638, 4.596, 6.296], [1.338, 1.485, 15.683], [5.017, 7.252, 7.512], [0.942, 9.981, 17.306], [5.005, 6.876, 14.684], [9.304, 4.631, 8.189], [4.519, 5.859, 5.363], [5.155, 7.275, 5.886], [0.322, 10.137, 7.38], [8.966, 5.284, 13.027], [4.165, 0.37, 14.263], [6.736, 7.377, 5.502], [9.175, 0.949, 15.714], [4.384, 8.617, 5.464], [4.37, 9.854, 8.01], [8.194, 7.87, 10.927], [9.743, 3.69, 10.625], [9.833, 9.833, 12.898], [8.979, 3.137, 6.039], [5.054, 3.348, 10.498], [10.008, 3.449, 9.074], [3.551, 2.31, 12.525], [9.156, 10.208, 11.406], [3.684, 2.613, 22.937], [0.107, 3.748, 18.994], [8.927, 1.202, 22.452], [3.686, 1.24, 24.411], [1.937, 3.731, 22.635], [5.016, 9.895, 19.534], [0.185, 2.616, 22.932], [5.949, 2.086, 18.516], [5.522, 1.175, 20.254], [3.44, 0.757, 16.997], [5.433, 1.202, 22.451], [3.682, 6.5, 24.382], [0.238, 2.383, 20.753], [7.187, 7.657, 20.792], [5.446, 7.414, 18.76], [1.939, 8.987, 22.623], [5.36, 6.024, 20.336], [10.471, 3.585, 17.008], [7.185, 4.061, 24.455], [3.807, 6.199, 15.538], [3.681, 4.058, 24.457], [0.188, 7.87, 22.903], [5.433, 5.209, 24.021], [8.933, 3.728, 22.64], [8.867, 2.377, 18.82], [3.69, 9.296, 24.441], [8.937, -0.054, 24.029], [0.413, 8.674, 18.807], [5.432, 3.728, 22.645], [0.187, 4.061, 24.45], [7.187, 7.867, 22.907], [2.021, 5.941, 20.337], [0.184, 6.5, 24.375], [5.43, 6.456, 22.429], [3.647, 1.88, 20.614], [8.952, 6.385, 20.294], [5.442, 8.985, 22.626], [1.937, 6.46, 22.425], [1.871, 4.586, 18.798], [6.294, 0.873, 15.345], [7.182, 1.242, 24.412], [0.189, 9.298, 24.441], [0.186, 1.242, 24.402], [8.968, 1.162, 20.392], [3.689, 7.868, 22.905], [7.182, 6.501, 24.384], [7.26, 3.824, 19.116], [3.718, 7.523, 20.751], [0.1, 5.117, 20.573], [7.144, 2.466, 20.816], [8.929, 6.457, 22.426], [7.191, 9.297, 24.446], [8.897, 5.04, 18.721], [8.849, 5.17, 15.531], [10.363, -0.11, 19.896], [1.936, 5.209, 24.014], [0.129, 7.678, 20.686], [7.182, 2.614, 22.938], [3.732, 4.969, 20.647], [6.876, 8.812, 19.152], [8.934, 5.208, 24.016], [1.078, 5.254, 15.29], [7.217, 3.344, 16.476], [5.44, -0.054, 24.03], [1.94, 1.204, 22.45], [4.793, 10.007, 16.059], [8.937, 8.986, 22.624], [1.94, -0.054, 24.027], [7.386, 0.001, 20.089], [1.818, 1.029, 20.3], [3.657, 8.477, 18.913], [3.498, 8.593, 16.826], [8.813, 8.055, 18.711], [1.214, 4.034, 12.517], [8.661, 5.658, 11.159], [5.581, 8.351, 15.027], [8.696, 9.208, 13.819], [8.326, 7.738, 15.969], [1.982, 7.298, 18.796], [1.846, 7.2, 15.538], [3.835, 3.633, 17.362], [5.632, 4.802, 18.674], [1.56, 1.834, 18.416], [2.256, 9.752, 19.631], [7.252, 4.143, 14.532], [2.124, 6.326, 13.278], [6.448, 9.437, 12.687], [7.482, 1.287, 16.916], [6.533, 9.629, 17.25], [7.241, 5.128, 20.658], [10.181, 3.127, 14.506], [6.339, 5.933, 14.848]]}, "run_times": ["melt and quench of 2 cells with the learned potential PET-MAD, 64 runs (164 atoms): 2,503 to 6,316 s each on 4 vCPUs (AMD EPYC, Intel Xeon).", "r²SCAN relaxation, 127 runs (164 atoms): 469 to 2,619 s each on 16 vCPUs (AMD EPYC, Intel Xeon).", "HSE06 single point, 4 runs (164 atoms): 750 to 1,124 s each on 16 vCPUs (AMD EPYC, Intel Xeon)."]}